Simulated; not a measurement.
{"formula": "InSn3Cl7", "space_group": "C2/m", "property": "spin–orbit splittings at the band edges", "method": {"name": "r²SCAN with spin–orbit coupling", "program": "dft", "known_error": "In our tests on 11 semiconductors with no atom heavier than tellurium, r²SCAN's split-off energies were typically 5% under the measured ones (in Carrier and Wei, arXiv:cond-mat/0403409), while its gaps are usually too narrow, and its spin splittings have had only one test against measurement (Sakano et al., arXiv:1205.3005)."}, "notes": ["The bands, and so the gap, were made self-consistent with spin–orbit coupling, with no atom moved.", "The crystal has an inversion, which with time reversal keeps every level twofold, so no band's spins are split.", "Coordinates of k are in the reciprocal axes of the conventional cell.", "The remaining notes are on the crystal's structure and ground state.", "The gap of a halide in r²SCAN+rVV10 is typically 25 to 35% too narrow, by our tests."], "values": {"r²SCAN_gap_without_the_coupling_eV": 2.65, "r²SCAN_gap_with_the_coupling_eV": 2.6, "valence_top_at": "near k = (0, 0.87, 0)", "conduction_bottom_at": "near k = (0, 0.5, 0.5)", "valence_spin_splitting_meV": 0, "valence_spin_splitting_coefficient_α_eV_Å": 0, "conduction_spin_splitting_meV": 0, "conduction_spin_splitting_coefficient_α_eV_Å": 0}, "structure": {"cell": {"a": 8.856, "b": 10.478, "c": 6.897, "beta": 107.22}, "sites": [["In", "2a", 0, 0, 0], ["Sn", "2b", 0, 0.5, 0], ["Sn", "4h", 0, 0.268, 0.5], ["Cl", "2c", 0, 0, 0.5], ["Cl", "4i", 0.3416, 0, 0.2962], ["Cl", "8j", 0.1792, 0.2939, 0.2187]], "relaxed_in": "r²SCAN+rVV10", "starting_structure": "a calculated one from the Alexandria database"}, "ground_state": {"method": "r²SCAN+rVV10", "program": "dft", "energy_above_hull_meV_per_atom": 92, "magnetic_order": "none"}, "notes_on_the_results": {"notes": ["Without the coupling, neither edge is a threefold level that lies clear of the other bands, so no split-off energy is given."]}, "run_times": {"this_property": ["r²SCAN single point, 2 runs (11 atoms): 12 s (36 k-points) and 24 s (144 k-points) on 4 vCPUs (Intel Xeon).", "r²SCAN single point with band energies, 2 runs (11 atoms, 36 k-points): 7 s (bands at 60 k-points) and 10 s (bands at 73 k-points) on 16 vCPUs.", "r²SCAN single point with band energies (11 atoms, 36 k-points, bands at 55 k-points): 21 s on 4 vCPUs (Intel Xeon).", "r²SCAN+SOC single point with band energies (11 atoms, 36 k-points, with a search for the band edges over many further k-points): 16 s on 16 vCPUs (Intel Xeon).", "Together these used 13 vCPU-minutes."]}}